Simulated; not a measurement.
{"formula": "Mg2Si", "space_group": "Pnma", "property": "a calculation that gave no result", "of": {"calculation": "a search for hops in a learned potential", "settings": {"ion": "Mg", "by": "vacancy"}}, "method": {"name": "a search for hops in a learned potential, for the crystal as relaxed in r²SCAN", "program": "UPET 0.3.1, and the DFT code"}, "structure": {"cell": {"a": 6.993, "b": 4.197, "c": 7.99}, "sites": [["Mg", "4c", 0.0318, 0.25, 0.166], ["Mg", "4c", 0.1402, 0.25, 0.5613], ["Si", "4c", 0.253, 0.25, 0.876]], "relaxed_in": "r²SCAN", "starting_structure": "a calculated one from the Open Quantum Materials Database"}, "ground_state": {"method": "r²SCAN", "program": "dft", "energy_above_hull_meV_per_atom": 89, "magnetic_order": "none"}, "notes_on_the_results": {"notes": ["No barrier is given for Mg by vacancies, since the lowest path that was found between Mg's own sites needs a hop of 3.22 Å, while Si's lie 2.64 Å from them, so that a cycle of jumps through those, which isn't tried, may be lower. So DFT had no sound path to calculate. The search ran in the learned potential PET-MAD, in a supercell of 48 atoms that repeats every 10.6 Å, with the crystal's lattice held. The vacancy and its saddles were then relaxed again in a cell of 288 atoms (18.2 Å), whose energies are given. The vacancy is lowest at Mg1. It is 0.12 eV higher at Mg2. Energies are counted from the vacancy's lowest form. The vacancy's lowest hops are one from Mg1 to Mg2, of 3.29 Å in the ac plane, with its saddle at 0.42 eV; one from Mg1 to Mg2, of 3.22 Å, at 0.46 eV; one from Mg1 to Mg2, of 3.26 Å, at 0.63 eV; one from Mg1 to Mg1, of 3.41 Å, at 0.64 eV; one from Mg2 to Mg2, of 3.03 Å, at 0.85 eV. Of 11 candidate hops, 7 were followed to a saddle. As the potential relaxes them, without DFT, the hops that it followed to a saddle cross the crystal along b at 0.46 eV, which fails a check and may be far off. That figure doesn't count as a value. Every barrier, place, length and energy here, but the perfect crystal's, comes from structures that the learned potential relaxed and DFT didn't. Within one search, any second potential only recalculates the energies, with no atom moved, and its figures aren't given here.", "The remaining notes are on the crystal's structure and ground state.", "The crystal lies 89 meV per atom above another structure of this formula, a measured one (COD 1537740) in space group Fm-3m."]}, "run_times": {"this_calculation": ["The learned potential PET-MAD, relaxations and nudged elastic bands for a vacancy's hops, then single points of the smaller cell in PET-OMat (47 atoms, at least 7 paths, minima and saddles relaxed again with 287 atoms): 4.4 min on 16 vCPUs (AMD EPYC)."]}}